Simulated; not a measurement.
{"material": "amorphous Sc₀.₉Ta₀.₁O₁.₆ on 4H-SiC", "family": "amorphous insulators on GaN and silicon carbide", "design": {"channel": "4H-SiC", "host": "Sc", "guest": "Ta", "share": 0.1, "nitrogen": 0}, "what": "one periodic stack of partly crystallised Sc₀.₉Ta₀.₁O₁.₆ and 4H-SiC(0001), with two interfaces", "formula": "Sc34Ta4C120H24O73Si120", "method": "Quenched from the melt with the learned potential PET-MAD, and partly relaxed in r²SCAN with the channel's inner planes held. The barriers use this stack's line-up, HSE06 edges for the channel, and dielectric-dependent PBE0 edges for the vibrating glass. The channel is two mirrored halves, whose backs are capped with hydrogen and face each other across a gap.", "check_against_measurements": {"summary": "Barriers for holes were compared with 18 photoemission values from three groups, mostly of simple oxides on GaN. A change of insulator within one group's values was 0.63 eV off, against 1.03 eV for predicting no change, but among the metal oxides alone it was hardly better than predicting no change. Barriers for electrons failed the same check (1.6 eV off, no better than no change), and oxynitrides, the interface's own dipole and the other properties are unchecked.", "properties": {"barrier for holes": {"bar": "missed, with an error in a change of 0.63 eV, where 0.5 was allowed and predicting no change gives 1.03", "least_change_taken_as_resolved": "0.65 eV"}}, "failed": {"barrier for electrons": "an error in a change of 1.63 eV, against a bar of 0.50 and 1.60 for predicting no change"}}, "known_limit": "Against 12 measured cases on GaN and SiC, ten of this method's conduction edges were within about 0.8 eV, as often high as low. MgO's was about 3 eV too low, and that of an oxide of Al and Ti 1.5 eV too high. So a change in the barrier for electrons between insulators was no better than predicting none.", "caveats": ["By our own rule, a cell is partly crystallised if its cations' strongest Bragg peak is over half a perfect crystal's. Glassy ones have 0.15 to 0.4 of it, and some lie between.", "The hybrid's gaps of these glasses can miss those of real films by about 2 eV either way. Silica's is 9.9 eV against a measured 8.9 (Afanas'ev and Stesmans, 2000), and MgO's barriers on GaN are 2.3 eV for holes and 0.1 for electrons, against a measured 1.2 and 2.8 (Supardan and colleagues, 2019)."], "caution": "Some of these results are doubtful; see the notes after them.", "quench_ps": 13.8, "partly_crystallised": true, "strongest_bragg_peak_of_the_cations": 0.562, "barriers_ev": {"electrons": 0.489, "holes": 2.126}, "r2scan_gap_at_one_k_point_ev": 2.761, "largest_force_left_ev_angstrom": 0.084, "structure_from_learned_potential": {"lattice_angstrom": [[9.228, 5.328, 0.0], [-9.228, 5.328, 0.0], [0.0, 0.0, 43.402]], "sites_fractional": [["Si", 0.9988, 0.5024, 0.6325], ["Si", 0.1677, 0.8369, 0.6322], ["Si", 0.9965, 0.0023, 0.6305], ["Si", 0.1682, 0.3324, 0.6314], ["Si", 0.3325, 0.6649, 0.6311], ["Si", 0.3326, 0.1651, 0.6313], ["Si", 0.4988, 0.4973, 0.6315], ["Si", 0.6642, 0.8315, 0.6317], ["Si", 0.5019, 0.0035, 0.6317], ["Si", 0.6684, 0.3371, 0.6328], ["Si", 0.8348, 0.6714, 0.6306], ["Si", 0.8333, 0.1705, 0.6315], ["C", 0.1661, 0.6683, 0.6178], ["C", 0.3343, 0.0004, 0.6169], ["C", 0.1661, 0.1665, 0.6167], ["C", 0.3337, 0.4997, 0.6167], ["C", 0.4991, 0.8339, 0.6176], ["C", 0.5004, 0.3327, 0.6173], ["C", 0.6649, 0.6663, 0.6171], ["C", 0.8292, 0.0001, 0.6168], ["C", 0.6669, 0.1703, 0.6173], ["C", 0.8337, 0.5022, 0.6173], ["C", 0.002, 0.8372, 0.6168], ["C", 0.0018, 0.3364, 0.6177], ["Si", 0.1663, 0.6669, 0.5738], ["Si", 0.3335, 0.9999, 0.5735], ["Si", 0.1666, 0.1667, 0.5733], ["Si", 0.3332, 0.4998, 0.5734], ["Si", 0.4998, 0.8335, 0.5737], ["Si", 0.5003, 0.3332, 0.5737], ["Si", 0.6661, 0.6665, 0.5735], ["Si", 0.8322, 0.9999, 0.5734], ["Si", 0.6665, 0.1675, 0.5737], ["Si", 0.8332, 0.5, 0.5737], ["Si", 0.0008, 0.8342, 0.5734], ["Si", 0.0003, 0.334, 0.5738], ["C", 0.1667, 0.5, 0.559], ["C", 0.3333, 0.8333, 0.559], ["C", 0.1667, 1.0, 0.559], ["C", 0.3333, 0.3333, 0.559], ["C", 0.5, 0.6667, 0.559], ["C", 0.5, 0.1667, 0.559], ["C", 0.6667, 0.5, 0.559], ["C", 0.8333, 0.8333, 0.559], ["C", 0.6667, 1.0, 0.559], ["C", 0.8333, 0.3333, 0.559], ["C", 0.0, 0.6667, 0.559], ["C", 0.0, 0.1667, 0.559], ["Si", 0.1667, 0.5, 0.5154], ["Si", 0.3333, 0.8333, 0.5154], ["Si", 0.1667, 1.0, 0.5154], ["Si", 0.3333, 0.3333, 0.5154], ["Si", 0.5, 0.6667, 0.5154], ["Si", 0.5, 0.1667, 0.5154], ["Si", 0.6667, 0.5, 0.5154], ["Si", 0.8333, 0.8333, 0.5154], ["Si", 0.6667, 1.0, 0.5154], ["Si", 0.8333, 0.3333, 0.5154], ["Si", 0.0, 0.6667, 0.5154], ["Si", 0.0, 0.1667, 0.5154], ["C", 0.1667, 0.6667, 0.5008], ["C", 0.3333, 0.0, 0.5008], ["C", 0.1667, 0.1667, 0.5008], ["C", 0.3333, 0.5, 0.5008], ["C", 0.5, 0.8333, 0.5008], ["C", 0.5, 0.3333, 0.5008], ["C", 0.6667, 0.6667, 0.5008], ["C", 0.8333, 0.0, 0.5008], ["C", 0.6667, 0.1667, 0.5008], ["C", 0.8333, 0.5, 0.5008], ["C", 0.0, 0.8333, 0.5008], ["C", 0.0, 0.3333, 0.5008], ["Si", 0.1667, 0.6667, 0.4573], ["Si", 0.3333, 0.0, 0.4573], ["Si", 0.1667, 0.1667, 0.4573], ["Si", 0.3333, 0.5, 0.4573], ["Si", 0.5, 0.8333, 0.4573], ["Si", 0.5, 0.3333, 0.4573], ["Si", 0.6667, 0.6667, 0.4573], ["Si", 0.8333, 0.0, 0.4573], ["Si", 0.6667, 0.1667, 0.4573], ["Si", 0.8333, 0.5, 0.4573], ["Si", 0.0, 0.8333, 0.4573], ["Si", 0.0, 0.3333, 0.4573], ["C", 1.0, 0.5, 0.443], ["C", 0.1667, 0.8333, 0.443], ["C", 0.0, 0.0, 0.443], ["C", 0.1667, 0.3333, 0.443], ["C", 0.3333, 0.6667, 0.443], ["C", 0.3333, 0.1667, 0.443], ["C", 0.5, 0.5, 0.443], ["C", 0.6667, 0.8333, 0.443], ["C", 0.5, 1.0, 0.443], ["C", 0.6667, 0.3333, 0.443], ["C", 0.8333, 0.6667, 0.443], ["C", 0.8333, 0.1667, 0.443], ["Si", 1.0, 0.5, 0.3994], ["Si", 0.1667, 0.8333, 0.3994], ["Si", 0.0, 0.0, 0.3994], ["Si", 0.1667, 0.3333, 0.3994], ["Si", 0.3333, 0.6667, 0.3994], ["Si", 0.3333, 0.1667, 0.3994], ["Si", 0.5, 0.5, 0.3994], ["Si", 0.6667, 0.8333, 0.3994], ["Si", 0.5, 1.0, 0.3994], ["Si", 0.6667, 0.3333, 0.3994], ["Si", 0.8333, 0.6667, 0.3994], ["Si", 0.8333, 0.1667, 0.3994], ["C", 0.1667, 0.6667, 0.3848], ["C", 0.3333, 0.0, 0.3848], ["C", 0.1667, 0.1667, 0.3848], ["C", 0.3333, 0.5, 0.3848], ["C", 0.5, 0.8333, 0.3848], ["C", 0.5, 0.3333, 0.3848], ["C", 0.6667, 0.6667, 0.3848], ["C", 0.8333, 0.0, 0.3848], ["C", 0.6667, 0.1667, 0.3848], ["C", 0.8333, 0.5, 0.3848], ["C", 0.0, 0.8333, 0.3848], ["C", 0.0, 0.3333, 0.3848], ["H", 0.1667, 0.6667, 0.3602], ["H", 0.3333, 0.0, 0.3602], ["H", 0.1667, 0.1667, 0.3602], ["H", 0.3333, 0.5, 0.3602], ["H", 0.5, 0.8333, 0.3602], ["H", 0.5, 0.3333, 0.3602], ["H", 0.6667, 0.6667, 0.3602], ["H", 0.8333, 0.0, 0.3602], ["H", 0.6667, 0.1667, 0.3602], ["H", 0.8333, 0.5, 0.3602], ["H", 0.0, 0.8333, 0.3602], ["H", 0.0, 0.3333, 0.3602], ["Si", 0.0014, 0.5034, 0.001], ["Si", 0.1685, 0.835, 0.0003], ["Si", 0.0018, 0.0036, 0.9997], ["Si", 0.1669, 0.3376, 0.9988], ["Si", 0.3338, 0.6683, 0.9995], ["Si", 0.3344, 0.1682, 0.9993], ["Si", 0.5035, 0.5061, 0.9993], ["Si", 0.6647, 0.8339, 0.0], ["Si", 0.5012, 0.0064, 0.9988], ["Si", 0.667, 0.3356, 0.9994], ["Si", 0.8377, 0.6724, 0.0002], ["Si", 0.8351, 0.1687, 0.9997], ["C", 0.169, 0.6683, 0.0147], ["C", 0.3352, 0.0031, 0.0146], ["C", 0.1683, 0.1714, 0.0136], ["C", 0.3349, 0.5022, 0.0136], ["C", 0.4991, 0.8365, 0.0136], ["C", 0.5007, 0.3371, 0.0136], ["C", 0.6683, 0.6702, 0.0146], ["C", 0.8328, 0.0004, 0.0139], ["C", 0.6688, 0.1701, 0.014], ["C", 0.8341, 0.5022, 0.0142], ["C", 0.0027, 0.8379, 0.0147], ["C", 0.0008, 0.3352, 0.0144], ["Si", 0.1674, 0.6671, 0.0581], ["Si", 0.3338, 0.0006, 0.0578], ["Si", 0.1671, 0.1676, 0.0575], ["Si", 0.3335, 0.5001, 0.0576], ["Si", 0.4994, 0.8339, 0.0576], ["Si", 0.4999, 0.3339, 0.0575], ["Si", 0.6669, 0.6673, 0.058], ["Si", 0.8331, 0.9997, 0.0578], ["Si", 0.667, 0.1673, 0.0577], ["Si", 0.8332, 0.5, 0.0579], ["Si", 0.0004, 0.8344, 0.058], ["Si", 0.0001, 0.3335, 0.0579], ["C", 0.1667, 0.5, 0.0724], ["C", 0.3333, 0.8333, 0.0724], ["C", 0.1667, 1.0, 0.0724], ["C", 0.3333, 0.3333, 0.0724], ["C", 0.5, 0.6667, 0.0724], ["C", 0.5, 0.1667, 0.0724], ["C", 0.6667, 0.5, 0.0724], ["C", 0.8333, 0.8333, 0.0724], ["C", 0.6667, 1.0, 0.0724], ["C", 0.8333, 0.3333, 0.0724], ["C", 0.0, 0.6667, 0.0724], ["C", 0.0, 0.1667, 0.0724], ["Si", 0.1667, 0.5, 0.116], ["Si", 0.3333, 0.8333, 0.116], ["Si", 0.1667, 1.0, 0.116], ["Si", 0.3333, 0.3333, 0.116], ["Si", 0.5, 0.6667, 0.116], ["Si", 0.5, 0.1667, 0.116], ["Si", 0.6667, 0.5, 0.116], ["Si", 0.8333, 0.8333, 0.116], ["Si", 0.6667, 1.0, 0.116], ["Si", 0.8333, 0.3333, 0.116], ["Si", 0.0, 0.6667, 0.116], ["Si", 0.0, 0.1667, 0.116], ["C", 0.1667, 0.6667, 0.1306], ["C", 0.3333, 0.0, 0.1306], ["C", 0.1667, 0.1667, 0.1306], ["C", 0.3333, 0.5, 0.1306], ["C", 0.5, 0.8333, 0.1306], ["C", 0.5, 0.3333, 0.1306], ["C", 0.6667, 0.6667, 0.1306], ["C", 0.8333, 0.0, 0.1306], ["C", 0.6667, 0.1667, 0.1306], ["C", 0.8333, 0.5, 0.1306], ["C", 0.0, 0.8333, 0.1306], ["C", 0.0, 0.3333, 0.1306], ["Si", 0.1667, 0.6667, 0.174], ["Si", 0.3333, 0.0, 0.174], ["Si", 0.1667, 0.1667, 0.174], ["Si", 0.3333, 0.5, 0.174], ["Si", 0.5, 0.8333, 0.174], ["Si", 0.5, 0.3333, 0.174], ["Si", 0.6667, 0.6667, 0.174], ["Si", 0.8333, 0.0, 0.174], ["Si", 0.6667, 0.1667, 0.174], ["Si", 0.8333, 0.5, 0.174], ["Si", 0.0, 0.8333, 0.174], ["Si", 0.0, 0.3333, 0.174], ["C", 1.0, 0.5, 0.1884], ["C", 0.1667, 0.8333, 0.1884], ["C", 0.0, 0.0, 0.1884], ["C", 0.1667, 0.3333, 0.1884], ["C", 0.3333, 0.6667, 0.1884], ["C", 0.3333, 0.1667, 0.1884], ["C", 0.5, 0.5, 0.1884], ["C", 0.6667, 0.8333, 0.1884], ["C", 0.5, 1.0, 0.1884], ["C", 0.6667, 0.3333, 0.1884], ["C", 0.8333, 0.6667, 0.1884], ["C", 0.8333, 0.1667, 0.1884], ["Si", 1.0, 0.5, 0.232], ["Si", 0.1667, 0.8333, 0.232], ["Si", 0.0, 0.0, 0.232], ["Si", 0.1667, 0.3333, 0.232], ["Si", 0.3333, 0.6667, 0.232], ["Si", 0.3333, 0.1667, 0.232], ["Si", 0.5, 0.5, 0.232], ["Si", 0.6667, 0.8333, 0.232], ["Si", 0.5, 1.0, 0.232], ["Si", 0.6667, 0.3333, 0.232], ["Si", 0.8333, 0.6667, 0.232], ["Si", 0.8333, 0.1667, 0.232], ["C", 0.1667, 0.6667, 0.2466], ["C", 0.3333, 0.0, 0.2466], ["C", 0.1667, 0.1667, 0.2466], ["C", 0.3333, 0.5, 0.2466], ["C", 0.5, 0.8333, 0.2466], ["C", 0.5, 0.3333, 0.2466], ["C", 0.6667, 0.6667, 0.2466], ["C", 0.8333, 0.0, 0.2466], ["C", 0.6667, 0.1667, 0.2466], ["C", 0.8333, 0.5, 0.2466], ["C", 0.0, 0.8333, 0.2466], ["C", 0.0, 0.3333, 0.2466], ["H", 0.1667, 0.6667, 0.2712], ["H", 0.3333, 0.0, 0.2712], ["H", 0.1667, 0.1667, 0.2712], ["H", 0.3333, 0.5, 0.2712], ["H", 0.5, 0.8333, 0.2712], ["H", 0.5, 0.3333, 0.2712], ["H", 0.6667, 0.6667, 0.2712], ["H", 0.8333, 0.0, 0.2712], ["H", 0.6667, 0.1667, 0.2712], ["H", 0.8333, 0.5, 0.2712], ["H", 0.0, 0.8333, 0.2712], ["H", 0.0, 0.3333, 0.2712], ["Sc", 0.0704, 0.9448, 0.8093], ["O", 0.842, 0.6819, 0.6678], ["O", 0.8263, 0.5049, 0.9018], ["O", 0.1756, 0.8482, 0.6706], ["O", 0.3323, 0.5326, 0.909], ["Sc", 0.7987, 0.0078, 0.6943], ["Sc", 0.8182, 0.3165, 0.8788], ["O", 0.8372, 0.6719, 0.9632], ["O", 0.0176, 0.8667, 0.9003], ["O", 0.7112, 0.3842, 0.8477], ["O", 0.5191, 0.5309, 0.961], ["O", 0.3198, 0.0268, 0.9065], ["Sc", 0.2179, 0.5734, 0.8616], ["O", 0.6492, 0.1487, 0.9025], ["O", 0.9022, 0.9542, 0.726], ["O", 0.1951, 0.6531, 0.7226], ["Sc", 0.1489, 0.4743, 0.6957], ["O", 0.3841, 0.5375, 0.7914], ["O", 0.8397, 0.6823, 0.8537], ["O", 0.0741, 0.5313, 0.7748], ["O", 0.683, 0.0675, 0.7263], ["O", 0.0279, 0.3192, 0.731], ["Ta", 0.5118, 0.6769, 0.9302], ["Ta", 0.5422, 0.9399, 0.7576], ["O", 0.1598, 0.6459, 0.9032], ["Sc", 0.5856, 0.1773, 0.7037], ["O", 0.6913, 0.6019, 0.7255], ["O", 0.5275, 0.8364, 0.9081], ["O", 0.7779, 0.3903, 0.7888], ["O", 0.5339, 0.0906, 0.7791], ["O", 0.3282, 0.1612, 0.6688], ["Sc", 0.6738, 0.0184, 0.9347], ["Sc", 0.328, 0.3471, 0.8164], ["Sc", 0.3353, 0.3037, 0.6991], ["O", 0.3942, 0.9849, 0.7274], ["Sc", 0.8765, 0.5667, 0.8198], ["O", 0.9724, 0.729, 0.7881], ["Sc", 0.6524, 0.5071, 0.8717], ["O", 0.0133, 0.3531, 0.9083], ["O", 0.4924, 0.7727, 0.7285], ["Sc", 0.1955, 0.0332, 0.8729], ["O", 0.5019, 0.006, 0.6698], ["Sc", 0.1344, 0.7478, 0.7588], ["O", 0.1876, 0.1739, 0.7876], ["O", 0.3327, 0.1566, 0.9617], ["Sc", 0.3213, 0.3473, 0.8848], ["O", 0.6427, 0.8282, 0.9616], ["O", 0.384, 0.7534, 0.8439], ["Sc", 0.8443, 0.8722, 0.8787], ["Sc", 0.313, 0.5972, 0.7562], ["Sc", 0.3242, 0.8767, 0.8195], ["O", 0.6776, 0.3456, 0.671], ["Sc", 0.1583, 0.9759, 0.9378], ["O", 0.3468, 0.7878, 0.7763], ["Sc", 0.8436, 0.5495, 0.6977], ["O", 0.831, 0.0186, 0.9065], ["O", 0.5155, 0.0252, 0.9612], ["O", 0.0182, 0.5115, 0.963], ["O", 0.0155, 0.5447, 0.8489], ["Sc", 0.0032, 0.6843, 0.8826], ["O", 0.4827, 0.3026, 0.7916], ["Sc", 0.4897, 0.1771, 0.9289], ["Ta", 0.9156, 0.3594, 0.7611], ["Sc", 0.6039, 0.221, 0.8178], ["O", 0.1678, 0.8324, 0.9634], ["Sc", 0.073, 0.9416, 0.6999], ["O", 0.8314, 0.1712, 0.6689], ["O", 0.192, 0.1246, 0.7267], ["O", 0.2181, 0.398, 0.8505], ["O", 0.9853, 0.008, 0.8455], ["O", 0.4916, 0.4879, 0.6694], ["Sc", 0.3505, 0.1339, 0.7611], ["O", 0.4714, 0.0421, 0.8419], ["O", 0.3323, 0.653, 0.9607], ["O", 0.9814, 0.0036, 0.6681], ["O", 0.0126, 0.0178, 0.9619], ["O", 0.1655, 0.1692, 0.9057], ["O", 0.7575, 0.1532, 0.844], ["O", 0.5178, 0.3663, 0.9059], ["Ta", 0.1463, 0.5118, 0.9333], ["O", 0.2295, 0.9434, 0.7831], ["Sc", 0.5643, 0.6807, 0.8154], ["O", 0.9974, 0.5065, 0.6709], ["Sc", 0.7022, 0.5161, 0.937], ["O", 0.3288, 0.6582, 0.6692], ["O", 0.9944, 0.754, 0.7266], ["Sc", 0.8298, 0.0337, 0.8188], ["O", 0.1798, 0.3339, 0.6693], ["O", 0.7917, 0.3848, 0.7306], ["O", 0.901, 0.2004, 0.7832], ["O", 0.9148, 0.9518, 0.7847], ["O", 0.6597, 0.8241, 0.6704], ["Sc", 0.0317, 0.1324, 0.7559], ["Sc", 0.8402, 0.7697, 0.757], ["O", 0.6566, 0.3367, 0.9615], ["Sc", 0.3356, 0.8288, 0.6954], ["O", 0.4916, 0.2845, 0.7276], ["Sc", 0.6357, 0.4375, 0.7607], ["O", 0.1538, 0.8624, 0.844], ["O", 0.6394, 0.8938, 0.7875], ["O", 0.8405, 0.1608, 0.962], ["O", 0.6874, 0.6206, 0.7876], ["O", 0.5058, 0.5171, 0.8458], ["O", 0.6584, 0.6654, 0.9072], ["Sc", 0.0054, 0.1659, 0.9305], ["O", 0.3407, 0.4843, 0.7204], ["Sc", 0.5781, 0.9639, 0.8663], ["Sc", 0.5452, 0.6428, 0.7016], ["O", 0.3233, 0.2161, 0.851], ["O", 0.1557, 0.3485, 0.9605], ["O", 0.6879, 0.8641, 0.8472]]}, "structure_after_r2scan": {"lattice_angstrom": [[9.228, 5.328, 0.0], [-9.228, 5.328, 0.0], [0.0, 0.0, 43.402]], "sites_fractional": [["Si", 0.9958, 0.4988, 0.6327], ["Si", 0.1652, 0.8344, 0.6323], ["Si", 0.9937, 0.0006, 0.631], ["Si", 0.1656, 0.3291, 0.6314], ["Si", 0.3296, 0.6614, 0.6316], ["Si", 0.3337, 0.1639, 0.6313], ["Si", 0.4957, 0.4939, 0.6311], ["Si", 0.6616, 0.8286, 0.6318], ["Si", 0.4984, 0.9987, 0.6322], ["Si", 0.6644, 0.3338, 0.6323], ["Si", 0.8344, 0.6707, 0.6313], ["Si", 0.8297, 0.1665, 0.6317], ["C", 0.1638, 0.6656, 0.6182], ["C", 0.3323, 0.9975, 0.6172], ["C", 0.1652, 0.1638, 0.6172], ["C", 0.3309, 0.4971, 0.6168], ["C", 0.4965, 0.8307, 0.6178], ["C", 0.4986, 0.3309, 0.6167], ["C", 0.6638, 0.664, 0.6176], ["C", 0.827, 0.9979, 0.6169], ["C", 0.6637, 0.1667, 0.6176], ["C", 0.8315, 0.5005, 0.6178], ["C", 0.0003, 0.836, 0.6171], ["C", 0.9989, 0.3329, 0.6179], ["Si", 0.166, 0.6665, 0.574], ["Si", 0.3331, 0.9994, 0.5736], ["Si", 0.1665, 0.1661, 0.5736], ["Si", 0.3328, 0.4995, 0.5734], ["Si", 0.4994, 0.8329, 0.5738], ["Si", 0.5, 0.3328, 0.5734], ["Si", 0.6661, 0.6661, 0.5737], ["Si", 0.8318, 0.9994, 0.5735], ["Si", 0.6658, 0.1666, 0.5738], ["Si", 0.8329, 0.4999, 0.5738], ["Si", 0.0005, 0.834, 0.5735], ["Si", 0.9999, 0.3334, 0.5739], ["C", 0.1667, 0.5, 0.559], ["C", 0.3333, 0.8333, 0.559], ["C", 0.1667, 1.0, 0.559], ["C", 0.3333, 0.3333, 0.559], ["C", 0.5, 0.6667, 0.559], ["C", 0.5, 0.1667, 0.559], ["C", 0.6667, 0.5, 0.559], ["C", 0.8333, 0.8333, 0.559], ["C", 0.6667, 1.0, 0.559], ["C", 0.8333, 0.3333, 0.559], ["C", 0.0, 0.6667, 0.559], ["C", 0.0, 0.1667, 0.559], ["Si", 0.1667, 0.5, 0.5154], ["Si", 0.3333, 0.8333, 0.5154], ["Si", 0.1667, 1.0, 0.5154], ["Si", 0.3333, 0.3333, 0.5154], ["Si", 0.5, 0.6667, 0.5154], ["Si", 0.5, 0.1667, 0.5154], ["Si", 0.6667, 0.5, 0.5154], ["Si", 0.8333, 0.8333, 0.5154], ["Si", 0.6667, 1.0, 0.5154], ["Si", 0.8333, 0.3333, 0.5154], ["Si", 0.0, 0.6667, 0.5154], ["Si", 0.0, 0.1667, 0.5154], ["C", 0.1667, 0.6667, 0.5008], ["C", 0.3333, 0.0, 0.5008], ["C", 0.1667, 0.1667, 0.5008], ["C", 0.3333, 0.5, 0.5008], ["C", 0.5, 0.8333, 0.5008], ["C", 0.5, 0.3333, 0.5008], ["C", 0.6667, 0.6667, 0.5008], ["C", 0.8333, 0.0, 0.5008], ["C", 0.6667, 0.1667, 0.5008], ["C", 0.8333, 0.5, 0.5008], ["C", 0.0, 0.8333, 0.5008], ["C", 0.0, 0.3333, 0.5008], ["Si", 0.1667, 0.6667, 0.4573], ["Si", 0.3333, 0.0, 0.4573], ["Si", 0.1667, 0.1667, 0.4573], ["Si", 0.3333, 0.5, 0.4573], ["Si", 0.5, 0.8333, 0.4573], ["Si", 0.5, 0.3333, 0.4573], ["Si", 0.6667, 0.6667, 0.4573], ["Si", 0.8333, 0.0, 0.4573], ["Si", 0.6667, 0.1667, 0.4573], ["Si", 0.8333, 0.5, 0.4573], ["Si", 0.0, 0.8333, 0.4573], ["Si", 0.0, 0.3333, 0.4573], ["C", 1.0, 0.5, 0.443], ["C", 0.1667, 0.8333, 0.443], ["C", 0.0, 0.0, 0.443], ["C", 0.1667, 0.3333, 0.443], ["C", 0.3333, 0.6667, 0.443], ["C", 0.3333, 0.1667, 0.443], ["C", 0.5, 0.5, 0.443], ["C", 0.6667, 0.8333, 0.443], ["C", 0.5, 1.0, 0.443], ["C", 0.6667, 0.3333, 0.443], ["C", 0.8333, 0.6667, 0.443], ["C", 0.8333, 0.1667, 0.443], ["Si", 1.0, 0.5, 0.3994], ["Si", 0.1667, 0.8333, 0.3994], ["Si", 0.0, 0.0, 0.3994], ["Si", 0.1667, 0.3333, 0.3994], ["Si", 0.3333, 0.6667, 0.3994], ["Si", 0.3333, 0.1667, 0.3994], ["Si", 0.5, 0.5, 0.3994], ["Si", 0.6667, 0.8333, 0.3994], ["Si", 0.5, 1.0, 0.3994], ["Si", 0.6667, 0.3333, 0.3994], ["Si", 0.8333, 0.6667, 0.3994], ["Si", 0.8333, 0.1667, 0.3994], ["C", 0.1667, 0.6667, 0.3848], ["C", 0.3333, 0.0, 0.3848], ["C", 0.1667, 0.1667, 0.3848], ["C", 0.3333, 0.5, 0.3848], ["C", 0.5, 0.8333, 0.3848], ["C", 0.5, 0.3333, 0.3848], ["C", 0.6667, 0.6667, 0.3848], ["C", 0.8333, 0.0, 0.3848], ["C", 0.6667, 0.1667, 0.3848], ["C", 0.8333, 0.5, 0.3848], ["C", 0.0, 0.8333, 0.3848], ["C", 0.0, 0.3333, 0.3848], ["H", 0.1667, 0.6667, 0.3602], ["H", 0.3333, 0.0, 0.3602], ["H", 0.1667, 0.1667, 0.3602], ["H", 0.3333, 0.5, 0.3602], ["H", 0.5, 0.8333, 0.3602], ["H", 0.5, 0.3333, 0.3602], ["H", 0.6667, 0.6667, 0.3602], ["H", 0.8333, 0.0, 0.3602], ["H", 0.6667, 0.1667, 0.3602], ["H", 0.8333, 0.5, 0.3602], ["H", 0.0, 0.8333, 0.3602], ["H", 0.0, 0.3333, 0.3602], ["Si", 0.0022, 0.5016, 0.0009], ["Si", 0.1689, 0.8329, 0.0002], ["Si", 0.0029, 0.0012, 0.9995], ["Si", 0.1676, 0.335, 0.9991], ["Si", 0.3346, 0.666, 0.9995], ["Si", 0.3348, 0.1655, 0.9989], ["Si", 0.5042, 0.5032, 0.9993], ["Si", 0.6651, 0.8309, 0.0003], ["Si", 0.5018, 0.0039, 0.9991], ["Si", 0.6676, 0.3333, 0.9994], ["Si", 0.8374, 0.6699, 0.0], ["Si", 0.8365, 0.1668, 0.9998], ["C", 0.1695, 0.6665, 0.0145], ["C", 0.3356, 0.0009, 0.0145], ["C", 0.169, 0.1693, 0.0135], ["C", 0.3356, 0.5003, 0.0135], ["C", 0.4995, 0.8343, 0.0135], ["C", 0.5009, 0.3345, 0.0134], ["C", 0.6686, 0.6677, 0.0146], ["C", 0.8337, 0.9982, 0.0137], ["C", 0.6698, 0.1683, 0.014], ["C", 0.8348, 0.5003, 0.014], ["C", 0.0028, 0.8355, 0.0145], ["C", 0.0015, 0.3339, 0.0143], ["Si", 0.1675, 0.6668, 0.058], ["Si", 0.3339, 0.0003, 0.0578], ["Si", 0.1673, 0.1673, 0.0575], ["Si", 0.3336, 0.4997, 0.0576], ["Si", 0.4993, 0.8334, 0.0576], ["Si", 0.4998, 0.3335, 0.0574], ["Si", 0.667, 0.6669, 0.058], ["Si", 0.8332, 0.9991, 0.0577], ["Si", 0.6672, 0.1671, 0.0577], ["Si", 0.8334, 0.4997, 0.0578], ["Si", 0.0003, 0.8339, 0.0578], ["Si", 0.0, 0.3332, 0.0579], ["C", 0.1667, 0.5, 0.0724], ["C", 0.3333, 0.8333, 0.0724], ["C", 0.1667, 1.0, 0.0724], ["C", 0.3333, 0.3333, 0.0724], ["C", 0.5, 0.6667, 0.0724], ["C", 0.5, 0.1667, 0.0724], ["C", 0.6667, 0.5, 0.0724], ["C", 0.8333, 0.8333, 0.0724], ["C", 0.6667, 1.0, 0.0724], ["C", 0.8333, 0.3333, 0.0724], ["C", 0.0, 0.6667, 0.0724], ["C", 0.0, 0.1667, 0.0724], ["Si", 0.1667, 0.5, 0.116], ["Si", 0.3333, 0.8333, 0.116], ["Si", 0.1667, 1.0, 0.116], ["Si", 0.3333, 0.3333, 0.116], ["Si", 0.5, 0.6667, 0.116], ["Si", 0.5, 0.1667, 0.116], ["Si", 0.6667, 0.5, 0.116], ["Si", 0.8333, 0.8333, 0.116], ["Si", 0.6667, 1.0, 0.116], ["Si", 0.8333, 0.3333, 0.116], ["Si", 0.0, 0.6667, 0.116], ["Si", 0.0, 0.1667, 0.116], ["C", 0.1667, 0.6667, 0.1306], ["C", 0.3333, 0.0, 0.1306], ["C", 0.1667, 0.1667, 0.1306], ["C", 0.3333, 0.5, 0.1306], ["C", 0.5, 0.8333, 0.1306], ["C", 0.5, 0.3333, 0.1306], ["C", 0.6667, 0.6667, 0.1306], ["C", 0.8333, 0.0, 0.1306], ["C", 0.6667, 0.1667, 0.1306], ["C", 0.8333, 0.5, 0.1306], ["C", 0.0, 0.8333, 0.1306], ["C", 0.0, 0.3333, 0.1306], ["Si", 0.1667, 0.6667, 0.174], ["Si", 0.3333, 0.0, 0.174], ["Si", 0.1667, 0.1667, 0.174], ["Si", 0.3333, 0.5, 0.174], ["Si", 0.5, 0.8333, 0.174], ["Si", 0.5, 0.3333, 0.174], ["Si", 0.6667, 0.6667, 0.174], ["Si", 0.8333, 0.0, 0.174], ["Si", 0.6667, 0.1667, 0.174], ["Si", 0.8333, 0.5, 0.174], ["Si", 0.0, 0.8333, 0.174], ["Si", 0.0, 0.3333, 0.174], ["C", 1.0, 0.5, 0.1884], ["C", 0.1667, 0.8333, 0.1884], ["C", 0.0, 0.0, 0.1884], ["C", 0.1667, 0.3333, 0.1884], ["C", 0.3333, 0.6667, 0.1884], ["C", 0.3333, 0.1667, 0.1884], ["C", 0.5, 0.5, 0.1884], ["C", 0.6667, 0.8333, 0.1884], ["C", 0.5, 1.0, 0.1884], ["C", 0.6667, 0.3333, 0.1884], ["C", 0.8333, 0.6667, 0.1884], ["C", 0.8333, 0.1667, 0.1884], ["Si", 1.0, 0.5, 0.232], ["Si", 0.1667, 0.8333, 0.232], ["Si", 0.0, 0.0, 0.232], ["Si", 0.1667, 0.3333, 0.232], ["Si", 0.3333, 0.6667, 0.232], ["Si", 0.3333, 0.1667, 0.232], ["Si", 0.5, 0.5, 0.232], ["Si", 0.6667, 0.8333, 0.232], ["Si", 0.5, 1.0, 0.232], ["Si", 0.6667, 0.3333, 0.232], ["Si", 0.8333, 0.6667, 0.232], ["Si", 0.8333, 0.1667, 0.232], ["C", 0.1667, 0.6667, 0.2466], ["C", 0.3333, 0.0, 0.2466], ["C", 0.1667, 0.1667, 0.2466], ["C", 0.3333, 0.5, 0.2466], ["C", 0.5, 0.8333, 0.2466], ["C", 0.5, 0.3333, 0.2466], ["C", 0.6667, 0.6667, 0.2466], ["C", 0.8333, 0.0, 0.2466], ["C", 0.6667, 0.1667, 0.2466], ["C", 0.8333, 0.5, 0.2466], ["C", 0.0, 0.8333, 0.2466], ["C", 0.0, 0.3333, 0.2466], ["H", 0.1667, 0.6667, 0.2712], ["H", 0.3333, 0.0, 0.2712], ["H", 0.1667, 0.1667, 0.2712], ["H", 0.3333, 0.5, 0.2712], ["H", 0.5, 0.8333, 0.2712], ["H", 0.5, 0.3333, 0.2712], ["H", 0.6667, 0.6667, 0.2712], ["H", 0.8333, 0.0, 0.2712], ["H", 0.6667, 0.1667, 0.2712], ["H", 0.8333, 0.5, 0.2712], ["H", 0.0, 0.8333, 0.2712], ["H", 0.0, 0.3333, 0.2712], ["Sc", 0.0053, 0.8454, 0.8155], ["O", 0.8491, 0.6872, 0.6688], ["O", 0.8289, 0.5024, 0.9005], ["O", 0.1689, 0.8413, 0.671], ["O", 0.3361, 0.5209, 0.9088], ["Sc", 0.7834, 0.001, 0.6954], ["Sc", 0.8304, 0.3068, 0.8788], ["O", 0.8351, 0.6667, 0.963], ["O", 0.0193, 0.8521, 0.8996], ["O", 0.7037, 0.3592, 0.8475], ["O", 0.5197, 0.5247, 0.9609], ["O", 0.3225, 0.0228, 0.9058], ["Sc", 0.2154, 0.5476, 0.8618], ["O", 0.6542, 0.1413, 0.9036], ["O", 0.8699, 0.9231, 0.7261], ["O", 0.1816, 0.6313, 0.7244], ["Sc", 0.1297, 0.4557, 0.6964], ["O", 0.3545, 0.5175, 0.7932], ["O", 0.8547, 0.6653, 0.8484], ["O", 0.0135, 0.4833, 0.7764], ["O", 0.6744, 0.0764, 0.7319], ["O", 1.0, 0.2918, 0.7297], ["Ta", 0.5139, 0.6687, 0.9301], ["Ta", 0.5204, 0.9302, 0.7591], ["O", 0.164, 0.6354, 0.9024], ["Sc", 0.5616, 0.1701, 0.7031], ["O", 0.672, 0.5793, 0.7233], ["O", 0.5313, 0.8297, 0.9085], ["O", 0.7285, 0.3337, 0.788], ["O", 0.4725, 0.0478, 0.7854], ["O", 0.3435, 0.164, 0.6688], ["Sc", 0.6764, 0.0114, 0.9363], ["Sc", 0.307, 0.3281, 0.8143], ["Sc", 0.3114, 0.2801, 0.6995], ["O", 0.3844, 0.9719, 0.7283], ["Sc", 0.8716, 0.4987, 0.8171], ["O", 0.9221, 0.6655, 0.7872], ["Sc", 0.6644, 0.5028, 0.8697], ["O", 0.0171, 0.3458, 0.9088], ["O", 0.4868, 0.7681, 0.7295], ["Sc", 0.1986, 0.021, 0.8709], ["O", 0.4945, 0.9945, 0.6706], ["Sc", 0.0999, 0.7081, 0.76], ["O", 0.1783, 0.1767, 0.7831], ["O", 0.3342, 0.152, 0.9612], ["Sc", 0.3359, 0.338, 0.8839], ["O", 0.6434, 0.8215, 0.9617], ["O", 0.3715, 0.7165, 0.8396], ["Sc", 0.8438, 0.8632, 0.8812], ["Sc", 0.3145, 0.5879, 0.7552], ["Sc", 0.3256, 0.8609, 0.8186], ["O", 0.6678, 0.3399, 0.6706], ["Sc", 0.1599, 0.9697, 0.9369], ["O", 0.3219, 0.7646, 0.7757], ["Sc", 0.8191, 0.5309, 0.6975], ["O", 0.8342, 0.0098, 0.9077], ["O", 0.5169, 0.0201, 0.9614], ["O", 0.0204, 0.5082, 0.9627], ["O", 0.0059, 0.5008, 0.8507], ["Sc", 0.0095, 0.6725, 0.8806], ["O", 0.4542, 0.2861, 0.7901], ["Sc", 0.493, 0.1699, 0.9291], ["Ta", 0.8698, 0.3095, 0.7587], ["Sc", 0.5392, 0.2056, 0.8215], ["O", 0.1692, 0.8297, 0.9633], ["Sc", 0.032, 0.8995, 0.6989], ["O", 0.8222, 0.1626, 0.6692], ["O", 0.1641, 0.0879, 0.7249], ["O", 0.2128, 0.3692, 0.8519], ["O", 0.9846, 0.9826, 0.8464], ["O", 0.4853, 0.4809, 0.6688], ["Sc", 0.3112, 0.1017, 0.7619], ["O", 0.4722, 0.0191, 0.845], ["O", 0.3337, 0.6486, 0.9604], ["O", 0.9737, 0.0006, 0.6686], ["O", 0.0163, 0.014, 0.9616], ["O", 0.1689, 0.1594, 0.9039], ["O", 0.7837, 0.139, 0.8495], ["O", 0.5263, 0.3595, 0.9048], ["Ta", 0.1504, 0.5068, 0.9339], ["O", 0.1778, 0.9022, 0.7846], ["Sc", 0.5361, 0.6672, 0.8175], ["O", 0.9904, 0.4975, 0.6711], ["Sc", 0.7063, 0.5107, 0.9362], ["O", 0.3244, 0.6522, 0.6699], ["O", 0.9697, 0.7225, 0.7272], ["Sc", 0.828, 0.0149, 0.8197], ["O", 0.1717, 0.3251, 0.6694], ["O", 0.7609, 0.3647, 0.7295], ["O", 0.8793, 0.1658, 0.7829], ["O", 0.9037, 0.9205, 0.7864], ["O", 0.6536, 0.8199, 0.6706], ["Sc", 0.0095, 0.1011, 0.7562], ["Sc", 0.8109, 0.7432, 0.7569], ["O", 0.6583, 0.3332, 0.9614], ["Sc", 0.3221, 0.8158, 0.6959], ["O", 0.4633, 0.2627, 0.7286], ["Sc", 0.6097, 0.417, 0.7601], ["O", 0.1549, 0.8336, 0.8459], ["O", 0.6161, 0.8859, 0.7897], ["O", 0.844, 0.1574, 0.962], ["O", 0.6435, 0.6064, 0.7835], ["O", 0.5037, 0.5042, 0.8468], ["O", 0.6623, 0.6595, 0.9066], ["Sc", 0.0128, 0.1629, 0.9304], ["O", 0.3304, 0.4705, 0.7199], ["Sc", 0.5988, 0.9705, 0.8688], ["Sc", 0.5308, 0.6304, 0.7003], ["O", 0.3456, 0.2022, 0.8481], ["O", 0.1582, 0.3441, 0.9606], ["O", 0.6865, 0.8471, 0.8483]]}, "definitions": "The barrier for holes is the channel's valence edge less the insulator's, and that for electrons is the insulator's conduction edge less the channel's. By our own rule, the glass's valence edge passes over one filled level for every 20 anions, which in oxides usually puts it 0.2 to 0.7 eV under the highest, and with nitrogen can put it further. Its conduction edge passes over up to as many empty levels that are spread over fewer than ten atoms.", "notes_on_the_results": {"caveats": ["Half or more of this design's stacks partly crystallised, so its mean barriers aren't those of a wholly amorphous insulator."]}, "run_times": ["r²SCAN and HSE06 on the channel's crystal (8 atoms): 8 s on 16 vCPUs (Intel Xeon).", "melt, quench and vibrations of the glass with PET-MAD, 6 runs (104 atoms): 927 to 2,133 s each on 4 vCPUs (AMD EPYC, Intel Xeon).", "r²SCAN relaxation of the glass in the DFT code, 6 runs (104 atoms): 109 to 692 s each on 16 vCPUs (AMD EPYC, Intel Xeon).", "levels of the glass in the DFT code, once with HSE06 and twice with dielectric-dependent PBE0, 6 runs (104 atoms): 247 to 506 s each on 16 vCPUs (AMD EPYC, Intel Xeon).", "melt and quench of the insulator on the channel with PET-MAD, 10 runs (279 atoms): 641 to 1,990 s each on 16 vCPUs (AMD EPYC, Intel Xeon).", "r²SCAN relaxation of the stack in the DFT code, 10 runs (375 atoms): 210 to 721 s each on 16 vCPUs (Intel Xeon)."]}